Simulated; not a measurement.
{"formula": "Cs2TiSnO4", "space_group": "Pmmn", "property": "relaxed structure and formation energy", "method": {"name": "r²SCAN", "program": "dft", "known_error": "On oxides and halides in our tests, it missed measured formation enthalpies by 0.07 eV per atom and volumes by 1% on average. Its competing phases and elements may have used any of our builds. Put on one zero, their energies agreed within 0.13 meV per atom in nine of ten, but about one magnetic run in fifty ended in another state."}, "notes": ["A learned potential took the relaxation's first steps, and DFT finished it. No distortion of lower symmetry was looked for, except any that an order of spins or orbitals brings, so the crystal may be unstable against one.", "The values with spin–orbit coupling rest on a further run, with no atom moved. All the others leave it out.", "The hull is built from a list of measured and predicted phases of these elements, in the same method. Most of those were relaxed by a learned potential and then loosely by DFT, which in a few left the potential's cell as it was.", "In our tests the cohesive energies of 22 transition metals missed by 0.4 eV per atom on average, and a compound carries its elements' errors in proportion.", "A label such as O1 counts that element's sites, in the structure's order.", "Our list of phases has no other structure of this formula, so none was compared.", "In a wide-gap oxide of Ti, V, Nb, Ta, Mo or W, the gap in r²SCAN is typically 0 to 15% below the measured edge of absorption, by our tests."], "structure": {"origin_choice": 2, "cell": {"a": 6.148, "b": 8, "c": 6.963}, "sites": [["Cs", "4e", 0.25, 0.512, 0.2079], ["Ti", "2a", 0.25, 0.25, 0.6227], ["Sn", "2b", 0.25, 0.75, 0.7224], ["O", "4e", 0.25, 0.0621, 0.7616], ["O", "4f", 0.5021, 0.25, 0.4731]], "relaxed_in": "r²SCAN", "before_relaxation": {"source": "a calculated one from the Alexandria database", "space_group": "Pmmn", "origin_choice": 2, "cell": {"a": 6.232, "b": 8.148, "c": 7.026}, "sites": [["Cs", "4e", 0.25, 0.5116, 0.2095], ["Ti", "2a", 0.25, 0.25, 0.6289], ["Sn", "2b", 0.25, 0.75, 0.7174], ["O", "4e", 0.25, 0.0643, 0.769], ["O", "4f", 0.5001, 0.25, 0.4779]]}}, "values": {"formation_energy_eV_per_atom": -2.262, "energy_above_hull_meV_per_atom": 59, "cohesive_energy_eV_per_atom": 4.85, "band_gap_eV": 3.17, "gap_is_direct": false, "least_direct_gap_eV": 3.23, "density_g_per_cm3": 4.81, "volume_Å3_per_atom": 21.4, "magnetic_order": "none", "formation_energy_with_spin_orbit_eV_per_atom": -2.26, "band_gap_with_spin_orbit_eV": 3.16, "least_direct_gap_with_spin_orbit_eV": 3.23, "dimensions_of_bonding": 3, "is_polar": false, "nearest_neighbours_Å": {"Ti–O": 1.79, "Sn–O": 2.04, "Cs–O": 3.11}, "neighbours": {"Cs": "7 O at 3.11 to 3.30 Å [1 more O at 3.90 Å]", "Ti": "4 O (2 at 1.79 and 2 at 1.87 Å) [TiO₄ tetrahedron, angles 108 to 114°]", "Sn": "4 O (2 at 2.04 and 2 at 2.51 Å, the nearest two 96° apart) [SnO₄, with angles of 94, 96 and 168°]", "O1": "1 Ti at 1.79 Å, 1 Sn at 2.51 Å (Ti–O–Sn 141°) and 3 Cs (2 at 3.11 and 1 at 3.16 Å)", "O2": "1 Ti at 1.87 Å, 1 Sn at 2.04 Å (Ti–O–Sn 172°) and 4 Cs (2 at 3.19 and 2 at 3.30 Å)"}, "shortest_distances_of_other_pairs_Å": {"Cs–Ti": 3.57, "Cs–Sn": 3.75, "Cs–Cs": 3.81, "Ti–Sn": 3.9}, "lowest_mixture_of_other_formulas": [{"formula": "Cs2Ti2O5", "space_group": "C2/m", "share_of_atoms": 0.562, "formation_energy_eV_per_atom": -2.9, "structure_is_by_analogy": true}, {"formula": "Cs2Sn2O3", "space_group": "Pnma", "share_of_atoms": 0.438, "formation_energy_eV_per_atom": -1.578, "structure_is_from": "the Materials Project"}], "energy_above_that_mixture_meV_per_atom": 59}, "notes_on_the_results": {"notes": ["Through its 4 O, Ti shares corners with 4 Sn. Through its 4 O, Sn shares corners with 4 Ti. That count leaves out Cs.", "The formation energy is relative to bcc Cs, ω-Ti (lower in r²SCAN than its usual form), grey Sn and O₂ molecules.", "No moments survive from a start with parallel spins.", "The band gap is indirect, from a point near k = (0.3, 0, 0.5) to a point near k = (0.27, 0, 0). The least direct gap lies at a point near k = (0.34, 0, 0.07). Here k is in the reciprocal axes of the conventional cell."]}, "run_times": {"relaxation_and_ground_state": ["The learned potential PET-MAD, first guess at the structure, which DFT may not use (16 atoms): 12 s on 4 vCPUs (AMD EPYC).", "r²SCAN single point, 3 runs (16 atoms): from 14 s (24 k-points) to 41 s (36 k-points, spin-polarised) on 4 vCPUs (Intel Xeon), summing to 90 s.", "r²SCAN relaxation (16 atoms, 36 k-points, 6 steps): 46 s on 4 vCPUs (Intel Xeon).", "r²SCAN single point with band energies (16 atoms, 36 k-points, bands at 55 k-points): 11 s on 16 vCPUs (Intel Xeon).", "r²SCAN single point with band energies, 2 runs (16 atoms, 36 k-points): 21 s (bands at 17 k-points) and 34 s (bands at 34 k-points) on 4 vCPUs (Intel Xeon).", "r²SCAN+SOC single point with band energies (16 atoms, 24 k-points, bands at 15 k-points): 19 s on 16 vCPUs (Intel Xeon).", "Together these used 22 vCPU-minutes."]}}